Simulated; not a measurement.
{"material": "amorphous La₅₈Ge₂₄Hf₁₈ oxide", "family": "optical oxide films and glasses", "design": {"base": "La", "second": "Hf", "second_percent": 18, "third": "Ge", "third_percent": 24, "fourth": null, "fourth_percent": 0}, "nominal_atomic_percent": {"Ge": 8.86, "Hf": 6.64, "La": 21.4, "O": 63.1}, "method": "One cell of this glass, which learned potentials quenched from the melt and DFT then relaxed. One cell's values scatter about the glass's. Springs kept the hot anions from pairing. So fast a quench leaves more disorder than a real glass has, and the composition may really crystallise or unmix. VASP then calculated the cells in r²SCAN+rVV10 at one k-point, without spin. A cell counts as relaxed if no force is over 0.15 eV/Å. A learned potential proposes how the ions follow a strain or a field, and directions in which it slides are pinned. That can leave one cell's modulus a fifth too high. The moduli are Voigt's averages, an upper bound. Neighbours are counted within 1.32 times the cation's usual distance to its three nearest anions, and their means are over the cations. The mean bond length averages each kind of bond's median. The formation energy is from the elements' crystals and molecules, whose runs had their own cutoff and k-meshes, with no correction. The electrons' responses are plain r²SCAN's. The spectrum is of independent electrons on a finer mesh, with the empty bands raised by HSE06's shift. Tauc's line is fitted where α is 30,000 to 200,000 per cm, and no gap is given where it ends well below the cells' lowest transitions. The index is at 633 nm, from ε∞ in a finite field, with that spectrum's dispersion.", "check_against_measurements": {"summary": "Against measurements on dense films and bulk glasses of oxides and oxynitrides, this method's mean error, and its root-mean-square error in a change, were: density 1% low and 5% (45 cases); Young's modulus 18% low and 21% (29 cases); index 1% high and 3% (34 cases); dielectric constant κ 3% low and 37% (76 cases); Tauc gap 13% low and 23% (31 cases, and 1 with no value). Over amorphous materials of all sorts, they were 1% high and 2% for 50 bond lengths, and 1% high and 13% for 53 coordination numbers. No formation energy or thermal conductivity was compared.", "properties": {"density": {"bar": "met", "least_change_taken_as_resolved": "12%"}, "Young's modulus": {"bar": "missed, with an error in a change of 21% (23% among films), against a bar of 11% and 64% for predicting no change", "least_change_taken_as_resolved": "26%"}, "refractive index": {"bar": "missed, with an error in a change of 4.1% among films, against a bar of 3.5% and 19% for predicting no change", "least_change_taken_as_resolved": "7%"}, "dielectric constant κ": {"bar": "missed, with an error in a change of 37% (45% among films), against a bar of 15% and 90% for predicting no change", "least_change_taken_as_resolved": "57%"}, "Tauc gap": {"bar": "missed, with an error in a change of 23%, against a bar of 9% and 39% for predicting no change", "least_change_taken_as_resolved": "26%"}, "mean bond length": {"bar": "missed, with an error in a change of 2.7% among films, against a bar of 2% and 22% for predicting no change", "least_change_taken_as_resolved": "4%"}, "mean coordination number": {"bar": "missed, with an error in a change of 13% (15% among films), against a bar of 10% and 69% for predicting no change", "least_change_taken_as_resolved": "17%"}}}, "known_limit": "In the comparison with measurements, five of nine films with much La or Zr had a calculated κ of 1.6 to 1.8 times the measured one, though two of LaLuO₃ had a third too little. So a rise in κ that comes from adding either may not be real.", "atoms_in_the_cell": {"Ge": 9, "Hf": 7, "La": 22, "O": 65}, "density_g_per_cm3": 6.532, "youngs_modulus_gpa": 83.322, "mean_coordination": 6.316, "mean_bond_length_angstrom": 2.31, "formation_energy_ev_per_atom": -3.304, "static_dielectric_constant": 21.871, "refractive_index": 2.007, "tauc_gap_ev": 5.492, "bulk_modulus_gpa": 74.965, "shear_modulus_gpa": 31.688, "electronic_dielectric_constant": 3.918, "hse06_gap_between_levels_at_gamma_ev": 5.21, "failures": [], "structure_from_the_learned_potential": {"cubic_cell_side_angstrom": 11.571, "positions_angstrom": {"Ge": [[0.333, 2.829, 10.74], [0.689, 2.855, 5.845], [4.111, 4.952, 3.553], [7.345, 11.502, 11.024], [6.765, 6.973, 3.677], [7.894, 4.058, 7.045], [10.419, 10.505, 2.83], [3.696, 2.163, 1.872], [8.243, 10.18, 6.152]], "Hf": [[1.948, 11.194, 8.157], [5.335, 7.148, 9.826], [1.673, 7.774, 9.516], [6.183, 2.81, 4.342], [4.423, 10.05, 10.819], [1.436, 11.111, 0.157], [1.331, 6.91, 4.165]], "La": [[10.063, 9.275, 9.518], [2.027, 10.643, 3.663], [9.293, 1.499, 4.777], [6.355, 0.672, 7.823], [0.578, 3.521, 2.769], [6.138, 4.828, 0.756], [10.099, 1.344, 8.615], [7.342, 7.264, 7.245], [3.76, 2.018, 9.844], [2.826, 5.338, 11.521], [9.594, 5.46, 4.119], [0.134, 9.128, 6.412], [3.496, 1.628, 6.082], [11.548, 7.921, 1.12], [7.683, 8.434, 0.796], [4.187, 8.268, 2.108], [6.254, 11.1, 3.174], [9.279, 5.445, 10.202], [8.922, 2.18, 1.23], [4.103, 4.96, 7.324], [4.093, 9.207, 6.453], [0.163, 5.425, 7.439]], "O": [[8.617, 0.104, 7.035], [2.955, 10.048, 0.881], [0.22, 1.054, 10.701], [11.404, 4.227, 5.131], [6.584, 9.7, 6.499], [8.441, 1.126, 10.347], [4.578, 2.788, 0.481], [8.06, 2.594, 7.93], [5.135, 6.504, 4.209], [2.016, 11.043, 6.106], [6.46, 5.01, 7.141], [11.131, 3.339, 0.643], [11.379, 7.596, 8.518], [7.695, 6.163, 2.398], [8.091, 9.981, 10.544], [1.803, 8.184, 2.68], [0.322, 10.486, 1.742], [0.617, 9.432, 10.732], [11.262, 10.174, 4.338], [9.59, 9.147, 2.141], [7.894, 6.909, 5.009], [2.967, 3.636, 2.549], [5.905, 1.236, 5.573], [9.669, 7.539, 11.187], [2.098, 8.402, 5.311], [7.916, 3.599, 5.289], [8.383, 10.745, 4.493], [7.46, 1.773, 3.232], [0.984, 6.581, 11.103], [4.174, 11.322, 7.592], [2.629, 5.504, 4.423], [4.606, 5.196, 10.039], [4.969, 7.167, 7.725], [10.964, 3.569, 9.42], [7.354, 6.692, 9.541], [5.826, 7.087, 0.276], [1.872, 3.745, 6.788], [3.469, 7.948, 10.631], [5.573, 9.853, 0.844], [5.666, 4.154, 2.907], [4.627, 1.441, 3.179], [5.563, 9.126, 9.528], [4.766, 2.62, 7.912], [0.003, 5.996, 2.789], [10.927, 1.977, 6.542], [2.153, 6.119, 8.506], [10.098, 0.635, 2.724], [1.401, 1.927, 4.537], [2.281, 9.12, 8.129], [5.696, 0.215, 10.351], [9.822, 3.334, 3.112], [11.365, 6.899, 5.516], [4.466, 3.795, 5.077], [3.912, 5.908, 1.953], [9.238, 8.98, 6.998], [7.532, 0.107, 1.172], [11.49, 10.851, 8.247], [2.13, 1.556, 8.174], [2.294, 1.145, 1.42], [9.182, 5.23, 7.466], [1.983, 3.352, 10.688], [2.834, 11.292, 10.142], [4.185, 10.017, 3.976], [6.526, 8.585, 3.012], [8.185, 4.153, 0.048]]}}, "structure_relaxed_by_dft": {"cubic_cell_side_angstrom": 11.51, "positions_angstrom": {"Ge": [[0.338, 2.824, 10.688], [0.734, 2.797, 5.833], [4.035, 4.903, 3.458], [7.274, 11.43, 10.959], [6.645, 6.928, 3.657], [7.87, 4.076, 6.986], [10.26, 10.454, 2.961], [3.678, 2.096, 1.808], [8.292, 10.117, 6.047]], "Hf": [[1.958, 11.149, 8.113], [5.312, 7.134, 9.788], [1.647, 7.739, 9.528], [6.156, 2.827, 4.269], [4.341, 10.011, 10.756], [1.344, 11.06, 0.17], [1.318, 6.855, 4.195]], "La": [[9.99, 9.212, 9.478], [1.99, 10.837, 3.584], [9.269, 1.623, 4.777], [6.393, 0.651, 7.766], [0.613, 3.601, 2.784], [6.11, 4.785, 0.676], [10.074, 1.323, 8.561], [7.329, 7.262, 7.234], [3.809, 2.0, 9.745], [2.782, 5.292, 11.406], [9.512, 5.492, 4.08], [0.212, 9.044, 6.403], [3.551, 1.615, 6.023], [11.481, 7.942, 1.204], [7.631, 8.416, 0.821], [4.097, 8.259, 2.098], [6.215, 11.045, 3.186], [9.301, 5.446, 10.189], [8.923, 2.158, 1.224], [4.092, 4.966, 7.293], [4.082, 9.15, 6.421], [0.174, 5.393, 7.4]], "O": [[8.627, 0.095, 6.948], [2.868, 9.976, 0.866], [0.117, 1.049, 10.676], [11.242, 4.095, 5.155], [6.609, 9.68, 6.361], [8.328, 1.114, 10.208], [4.642, 2.632, 0.438], [8.092, 2.55, 7.743], [4.997, 6.458, 4.162], [2.039, 10.881, 6.063], [6.437, 5.008, 7.158], [11.095, 3.4, 0.636], [11.324, 7.528, 8.502], [7.6, 6.138, 2.383], [8.002, 9.908, 10.437], [1.768, 8.246, 2.846], [0.226, 10.459, 1.747], [0.588, 9.369, 10.692], [11.27, 10.113, 4.369], [9.502, 9.064, 2.228], [7.762, 6.87, 4.997], [2.957, 3.608, 2.362], [5.947, 1.222, 5.497], [9.622, 7.532, 11.197], [2.202, 7.953, 5.617], [7.847, 3.683, 5.205], [8.506, 10.673, 4.378], [7.423, 1.8, 3.155], [0.955, 6.563, 11.122], [4.171, 11.306, 7.581], [2.427, 5.266, 4.209], [4.623, 5.156, 9.969], [4.97, 7.15, 7.68], [10.948, 3.565, 9.333], [7.353, 6.71, 9.528], [5.801, 7.062, 0.284], [1.896, 3.767, 6.722], [3.458, 7.906, 10.632], [5.504, 9.855, 0.84], [5.601, 4.13, 2.82], [4.559, 1.414, 3.182], [5.485, 9.107, 9.438], [4.801, 2.628, 7.811], [11.481, 6.002, 2.772], [10.977, 1.814, 6.504], [2.15, 6.036, 8.593], [10.082, 0.68, 2.789], [1.485, 1.912, 4.498], [2.315, 9.093, 8.188], [5.634, 0.217, 10.276], [9.762, 3.364, 3.068], [11.219, 6.838, 5.455], [4.43, 3.784, 5.014], [3.833, 5.909, 1.888], [9.248, 8.914, 6.929], [7.559, 0.037, 1.165], [11.441, 10.772, 8.228], [2.102, 1.576, 8.078], [2.239, 1.082, 1.462], [9.155, 5.239, 7.441], [2.017, 3.236, 10.667], [2.775, 11.287, 10.106], [4.098, 10.013, 3.966], [6.421, 8.56, 3.026], [8.165, 4.115, 0.014]]}}, "run_times": ["melt and quench on the learned potential PET-MAD-S 1.6 (with VASP's single points, to correct its pressure), 6 runs (100 to 103 atoms): 6,659 to 15,418 s each on 4 vCPUs (AMD EPYC).", "r²SCAN+rVV10 relaxation in VASP, 6 runs (100 to 103 atoms): 1,189 to 11,171 s each on 16 vCPUs (AMD EPYC, Intel Xeon).", "r²SCAN response to a field in VASP, 4 runs (100 to 103 atoms): 2,263 to 6,027 s each on 16 vCPUs (AMD EPYC, Intel Xeon).", "r²SCAN+rVV10 force constants in VASP, 4 runs (100 to 103 atoms): 2,399 to 4,373 s each on 16 vCPUs (AMD EPYC, Intel Xeon).", "r²SCAN+rVV10 elastic constants in VASP, 6 runs (100 to 103 atoms): 5,272 to 9,295 s each on 16 vCPUs (AMD EPYC, Intel Xeon).", "HSE06 levels in VASP, 4 runs (100 to 103 atoms): 395 to 722 s each on 16 vCPUs (AMD EPYC, Intel Xeon).", "r²SCAN optical spectrum in VASP, 4 runs (100 to 103 atoms): 869 to 2,127 s each on 16 vCPUs (AMD EPYC, Intel Xeon)."]}